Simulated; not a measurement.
{"formula": "RbGaS2", "space_group": "C2/c", "property": "band gap", "method": {"name": "HSE06, without phonons or spin–orbit coupling, but for the values that name the coupling", "program": "dft", "known_error": "In our tests on 150 semiconductors to which it gave 1 to 4 eV, HSE06 missed the measured gap by 0.3 eV on average, and was up to about 1 eV too narrow in ionic ones."}, "caution": "The crystal's structure or ground state is in some doubt; see the notes after the results.", "structure": {"cell": {"a": 10.458, "b": 10.457, "c": 15.39, "beta": 99.79}, "sites": [["Rb", "8f", 0.0366, 0.1872, 0.394], ["Rb", "8f", 0.2142, 0.4381, 0.106], ["Ga", "8f", 0.1029, 0.1891, 0.6673], ["Ga", "8f", 0.1441, 0.436, 0.833], ["S", "4e", 0, 0.4325, 0.25], ["S", "4e", 0, 0.9425, 0.25], ["S", "8f", 0.0433, 0.3126, 0.9248], ["S", "8f", 0.2072, 0.0628, 0.5785], ["S", "8f", 0.2449, 0.1876, 0.2496]], "relaxed_in": "r²SCAN+rVV10", "starting_structure": "a measured one from the Crystallography Open Database"}, "values": {"band_gap_eV": 3.85, "gap_type": "direct", "valence_top_at": "Γ", "conduction_bottom_at": "Γ", "least_direct_gap_eV": 3.85, "band_gap_with_spin_orbit_eV": 3.85}, "ground_state": {"method": "r²SCAN+rVV10", "program": "dft", "energy_above_hull_meV_per_atom": 0, "band_gap_eV": 3.18, "magnetic_order": "none"}, "notes_on_the_results": {"notes": ["Spin–orbit coupling doesn't change the gap in r²SCAN on this structure, and so is taken not to change HSE06's.", "The remaining notes are on the crystal's structure and ground state.", "Learned potentials relaxed some other structures of this formula and put them higher, and DFT didn't calculate them, so one may still be lower."]}, "run_times": {"this_property": ["HSE06 single point with band energies (32 atoms, 9 k-points, bands at 5 k-points): 30 s on 32 vCPUs (AMD EPYC).", "r²SCAN single point (32 atoms, 16 k-points): 18 s on 4 vCPUs (AMD EPYC).", "r²SCAN single point (32 atoms, 48 k-points): 19 s on 16 vCPUs (AMD EPYC).", "r²SCAN single point with band energies, 2 runs (32 atoms, 16 k-points): 12 s (bands at 10 k-points) and 29 s (bands at 51 k-points) on 16 vCPUs (AMD EPYC).", "r²SCAN+SOC single point with band energies (32 atoms, 16 k-points, with a search for the band edges over many further k-points): 28 s on 16 vCPUs (AMD EPYC).", "Together these used 41 vCPU-minutes.", "Of these, the runs added for a study of the band edges with spin–orbit coupling (methods run: r²SCAN, r²SCAN+SOC) used 25 vCPU-minutes.", "A calculation may also rest on runs that weren't added for it."]}}